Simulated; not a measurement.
{"formula": "Ba3Mg2Bi2Sb2", "space_group": "C2/m", "property": "relaxed structure and formation energy", "method": {"name": "r²SCAN+rVV10", "program": "dft"}, "notes": ["A learned potential took the relaxation's first steps, and DFT finished it. No distortion of lower symmetry was looked for, except any that an order of spins or orbitals brings, so the crystal may be unstable against one.", "The values with spin–orbit coupling rest on a further run, with no atom moved. All the others leave it out.", "The hull is built from a list of measured and predicted phases of these elements, in the same method. Most of those were relaxed by a learned potential and then loosely by DFT, which in a few left the potential's cell as it was.", "Without spin–orbit coupling, which lowers free atoms of Tl, Pb, Bi and Po, the cohesive energy is too high.", "A label such as Ba1 counts that element's sites, in the structure's order.", "Our list of phases has no other structure of this formula, so none was compared."], "caution": "Some of these results are doubtful; see the notes after them.", "structure": {"cell": {"a": 18.272, "b": 4.899, "c": 7.831, "beta": 112.54}, "sites": [["Ba", "2a", 0, 0, 0], ["Ba", "4i", 0.137, 0, 0.5761], ["Mg", "4i", 0.3238, 0, 0.0257], ["Bi", "4i", 0.2077, 0, 0.2009], ["Sb", "4i", 0.489, 0, 0.3099]], "relaxed_in": "r²SCAN+rVV10", "before_relaxation": {"source": "a calculated one from the Open Quantum Materials Database", "space_group": "C2/m", "cell": {"a": 18.417, "b": 4.934, "c": 7.882, "beta": 112.33}, "sites": [["Ba", "2a", 0, 0, 0], ["Ba", "4i", 0.137, 0, 0.5798], ["Mg", "4i", 0.3243, 0, 0.0263], ["Bi", "4i", 0.2074, 0, 0.2018], ["Sb", "4i", 0.4898, 0, 0.3088]]}}, "values": {"formation_energy_eV_per_atom": -0.995, "energy_above_hull_meV_per_atom": 29, "cohesive_energy_eV_per_atom": 3.33, "band_gap_eV": 0.0, "states_at_fermi_level_per_eV_per_atom": 0.09, "unenhanced_sommerfeld_coefficient_mJ_per_K2_per_mol_of_atoms": 0.22, "density_g_per_cm3": 5.76, "volume_Å3_per_atom": 35.97, "magnetic_order": "none", "formation_energy_with_spin_orbit_eV_per_atom": -0.986, "band_gap_with_spin_orbit_eV": 0.0, "states_at_fermi_level_with_spin_orbit_per_eV_per_atom": 0.15, "dimensions_of_bonding": 3, "is_polar": false, "nearest_neighbours_Å": {"Sb–Sb": 2.85, "Mg–Bi": 2.93, "Ba–Bi": 3.51}, "neighbours": {"Ba1": "2 Bi at 3.51 Å, 4 Sb at 3.51 Å and 4 Mg at 4.11 Å", "Ba2": "3 Bi (1 at 3.63 and 2 at 3.65 Å), 4 Sb (2 at 3.65 and 2 at 3.70 Å) and 3 Mg (2 at 3.81 and 1 at 3.85 Å)", "Mg": "3 Bi (1 at 2.93 and 2 at 2.95 Å), 1 Sb at 2.99 Å, 2 Mg at 3.55 Å and 5 Ba (2 at 3.81, 1 at 3.85 and 2 at 4.11 Å)", "Bi": "3 Mg (1 at 2.93 and 2 at 2.95 Å) and 4 Ba (1 at 3.51, 1 at 3.63 and 2 at 3.65 Å)", "Sb": "1 Sb at 2.85 Å, 1 Mg at 2.99 Å and 6 Ba (2 at 3.51, 2 at 3.65 and 2 at 3.70 Å)"}, "lowest_mixture_of_other_formulas": [{"formula": "BaMg2Sb2", "space_group": "P-3m1", "share_of_atoms": 0.556, "formation_energy_eV_per_atom": -0.958, "structure_is_from": "the Materials Project"}, {"formula": "Ba11Bi10", "space_group": "Immm", "share_of_atoms": 0.359, "formation_energy_eV_per_atom": -1.142, "structure_is_by_analogy": true}, {"formula": "Ba2Bi3", "space_group": "Immm", "share_of_atoms": 0.086, "formation_energy_eV_per_atom": -0.952, "structure_is_from": "the Materials Project"}], "energy_above_that_mixture_meV_per_atom": 29}, "notes_on_the_results": {"notes": ["The states at the Fermi level are averaged over about 0.1 eV. Its bands overlap so little that this average may be what gives it most of them, so they and the Sommerfeld coefficient are only rough.", "The formation energy is relative to bcc Ba, hcp Mg, rhombohedral Bi and rhombohedral Sb.", "No moments survive from a start with parallel spins.", "It has no gap, as the valence and conduction bands overlap, by at least 0.12 eV.", "With spin–orbit coupling it has no gap, as the valence and conduction bands overlap by at least 0.07 eV. Without it there is none, as they overlap by at least 0.12 eV. The two overlaps come from different k-points, so a change in them needn't all be the coupling's.", "Its bands, in r²SCAN+rVV10, touch or overlap only slightly, and that functional can close a real gap."], "on_the_method": {"known_error": "On compounds with a large volume per atom in our tests, it missed measured formation enthalpies by 0.06 eV per atom and volumes by 1.7% on average. Its competing phases and elements may have used any of our builds. Put on one zero, their energies agreed within 0.13 meV per atom in nine of ten, but about one magnetic run in fifty ended in another state."}}, "run_times": {"relaxation_and_ground_state": ["The learned potential PET-MAD, first guess at the structure, which DFT may not use (9 atoms): 9 s on 4 vCPUs (Intel Xeon).", "r²SCAN+rVV10 single point, 2 runs (9 atoms): 14 s (120 k-points, light settings) and 17 s (36 k-points, spin-polarised) on 4 vCPUs (AMD EPYC).", "r²SCAN+rVV10 single point (9 atoms, 120 k-points, spin-polarised, light settings): 9 s on 16 vCPUs (AMD EPYC).", "r²SCAN+rVV10 relaxation, 3 runs (9 atoms): from 12 s (300 k-points, 2 steps) to 16 s (135 k-points, 5 steps) on 16 vCPUs (AMD EPYC), summing to 44 s.", "r²SCAN+rVV10 single point with band energies, 3 runs (9 atoms, 135 k-points): from 8 s (bands at 41 k-points) to 15 s (bands at 204 k-points) on 16 vCPUs (AMD EPYC), summing to 31 s.", "r²SCAN+rVV10 single point with density of states (9 atoms, 72 k-points, 576-point k-mesh for the density of states): 10 s on 16 vCPUs (AMD EPYC).", "r²SCAN+rVV10+SOC single point with density of states (9 atoms, 72 k-points, 576-point k-mesh for the density of states): 44 s on 16 vCPUs (AMD EPYC).", "r²SCAN+rVV10+SOC single point with band energies (9 atoms, 72 k-points, bands at 13 k-points): 18 s on 16 vCPUs (AMD EPYC).", "Together these used 44 vCPU-minutes."]}}